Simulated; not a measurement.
{"formula": "ZnSiN2", "space_group": "I-42d", "property": "infrared spectrum", "method": {"name": "r²SCAN, from the harmonic vibrations at Γ and the Born charges", "program": "dft", "known_error": "In our tests of r²SCAN on 200 measured infrared and Raman lines of 41 crystals, half of the frequencies were within 1.6% and nine in ten within 7%, soft ones worst, but no intensity was compared with a measurement."}, "notes": ["By symmetry, the optical modes are A1 + 3B1, seen in Raman spectra alone; 3B2 + 6E, seen in both Raman and infrared spectra; and 2A2, seen in neither.", "Only a few kinds of bond are examined in naming a mode's motion, so it may also stretch others.", "The lines are at their harmonic, transverse frequencies. Stability away from Γ wasn't calculated. Intensities are areas, averaged over directions and for a mole of the formula as it's written. A relative one has the largest as 100, and is null where symmetry forbids the line. Brackets give the direction of the field that is absorbed. Only the main shares of the kinetic energy are given.", "The remaining notes are on the crystal's structure and ground state.", "The gap in r²SCAN is typically 20 to 30% too narrow, by our tests."], "values": {"infrared_active_lines": 9, "strongest_line_cm-1": 718, "its_intensity_km_per_mol": 1354, "total_intensity_km_per_mol": 4111, "highest_polar_longitudinal_frequency_cm-1": 1020, "lines": [{"frequency_cm-1": 185, "symmetry": "E (⊥ c)", "relative_intensity": 0, "raman_active": true, "kinetic_energy": "Zn 93%"}, {"frequency_cm-1": 187, "symmetry": "B1", "relative_intensity": null, "raman_active": true, "kinetic_energy": "Zn 97%"}, {"frequency_cm-1": 228, "symmetry": "B2 (∥ c)", "relative_intensity": 3, "raman_active": true, "kinetic_energy": "Zn 45%, Si 35%, N 20%"}, {"frequency_cm-1": 292, "symmetry": "E (⊥ c)", "relative_intensity": 12, "raman_active": true, "kinetic_energy": "Zn 45%, Si 33%, N 22%"}, {"frequency_cm-1": 485, "symmetry": "E (⊥ c)", "relative_intensity": 0, "raman_active": true, "kinetic_energy": "N 61%, Si 33%"}, {"frequency_cm-1": 508, "symmetry": "E (⊥ c)", "relative_intensity": 23, "raman_active": true, "kinetic_energy": "N 57%, Si 41%"}, {"frequency_cm-1": 567, "symmetry": "B2 (∥ c)", "relative_intensity": 45, "raman_active": true, "kinetic_energy": "N 78%, Si 20%"}, {"frequency_cm-1": 590, "symmetry": "B1", "relative_intensity": null, "raman_active": true, "kinetic_energy": "Si 68%, N 29%"}, {"frequency_cm-1": 599, "symmetry": "A2", "relative_intensity": null, "raman_active": false, "kinetic_energy": "N 100%"}, {"frequency_cm-1": 659, "symmetry": "A1", "relative_intensity": null, "raman_active": true, "kinetic_energy": "N 100%"}, {"frequency_cm-1": 718, "symmetry": "E (⊥ c)", "relative_intensity": 100, "raman_active": true, "kinetic_energy": "N 52%, Si 48%", "motion": "stretches Si–N"}, {"frequency_cm-1": 736, "symmetry": "B1", "relative_intensity": null, "raman_active": true, "kinetic_energy": "N 70%, Si 30%", "motion": "stretches Si–N"}, {"frequency_cm-1": 875, "symmetry": "E (⊥ c)", "relative_intensity": 67, "raman_active": true, "kinetic_energy": "N 80%, Si 20%", "motion": "stretches Si–N"}, {"frequency_cm-1": 891, "symmetry": "A2", "relative_intensity": null, "raman_active": false, "kinetic_energy": "N 100%", "motion": "stretches Si–N"}, {"frequency_cm-1": 894, "symmetry": "B2 (∥ c)", "relative_intensity": 53, "raman_active": true, "kinetic_energy": "N 78%, Si 22%", "motion": "stretches Si–N"}]}, "structure": {"cell": {"a": 4.441, "c": 8.299}, "sites": [["Zn", "4a", 0, 0, 0], ["Si", "4b", 0, 0, 0.5], ["N", "8d", 0.3062, 0.25, 0.125]], "relaxed_in": "r²SCAN", "starting_structure": "a calculated one from the Alexandria database"}, "ground_state": {"method": "r²SCAN", "program": "dft", "energy_above_hull_meV_per_atom": 7, "magnetic_order": "none"}, "notes_on_the_results": {"notes": ["The Born charges, as means over directions and each element's atoms, are 1.95 for Zn, 3.22 for Si and −2.59 for N. A line's dipole needn't follow from the mean Born charges, since their principal values run from −3.11 to −2.16 for N.", "The remaining notes are on the crystal's structure and ground state.", "The crystal lies 7 meV per atom above another structure of this formula, one from the Materials Project in space group Pna2_1."]}, "run_times": {"this_property": ["r²SCAN DFPT Γ-point phonons, permittivity and Born charges with their ground state (8 atoms, 5×5×5 k-mesh, further k-points of its own for the field's response): 27 s on 4 vCPUs (AMD EPYC)."]}}